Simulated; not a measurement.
{"subject": "Diffusion of one Mn adatom on Rh(111) under 3% of biaxial tension", "series": ["Adatoms on Rh(111) under 3% of biaxial tension, in which the adatom changes", "Mn adatoms on Rh(111), under strain, in which the biaxial strain changes"], "substrate": "The cell has Rh₆₄ and one adatom, in 11.01 × 11.01 Å at 60°, and is 22.1 Å high. It was cut from the fcc crystal (a = 3.780 Å in PBEsol), with close-packed rows along x, and its lowest 32 atoms are held. The clean slab was relaxed in each semilocal method, also from one random shake, which found nothing lower by over 0.02 eV. No other reconstruction was tried, whatever the real face does.", "method": {"PBEsol": "Plane-wave PAW in the DFT code, with a cutoff of 420 eV (the middle of a smooth one), 3 × 3 k-points centred on Γ, Gaussian smearing of 0.15 eV extrapolated to zero, and a dipole correction. Spin is collinear, with a free moment. Each site and saddle is converged to 0.03 eV/Å on DFT's own forces, and each saddle's DFT curvature along its path is negative or nearly zero, unless a doubt says otherwise. Forces had an SCF tolerance of 1e-6 eV an atom, which is looser than the default. Each energy had the default, and the program's search for lower electronic states. In a magnetic slab that search keeps the order of the slab's moments.", "r²SCAN+rVV10": "Converged in the same way at its own lattice constant (+0.2%), with a cutoff of 510 eV. Its points began at PBEsol's, and it had no search of its own for other sites or paths.", "RPBE": "Converged in the same way at its own lattice constant (+1.9%), with a cutoff of 420 eV. Its points began at PBEsol's, and it had no search of its own for other sites or paths.", "search": "The learned potential PET-OMat-S v1.0.0, corrected to this case's 9 PBEsol points, proposed the structures. From 6 unlike places it found 2 sites and traced 2 paths between sites, and 4 exchanges with one surface atom, of which DFT followed the lowest if it came within about 0.6 eV of the hops. Every energy here is DFT's, but which sites a saddle joins, and the stability of each point in other directions, rest on that corrected potential. An exchange that DFT didn't follow can still end far below the adatom's lowest site.", "left_out": "The energies have no zero-point or thermal part, and no spin–orbit coupling. The cell is neutral, and the surface has no defects but those named."}, "known_errors": ["No measurement on a strained, capped, alloyed or partly covered metal was compared. Against 87 measured barriers on flat faces, mostly of metals, r²SCAN+rVV10's median error is 26% (0.08 eV), more often too high than too low, which misses our mark of 20%. Between cases that share an adatom or a substrate and differ by over 0.1 eV, it has the right order in 169 of 186 pairs, with a mean error of 47% of the mean difference. The measurements have errors too, and those of different laboratories sometimes differ severalfold. On the 67 that all three have, the median errors are 25% in r²SCAN+rVV10, 26% in PBEsol and 19% in RPBE.", "Against 26 measured adsorption energies of metal atoms, nearly all on metals, r²SCAN+rVV10's median error is 26% (0.53 eV; always guessing the measured median gives 15%), and it binds too strongly in 21. That misses our mark of 10%.", "A harder search from other starts, begun on another potential, was made for 24 random cases of this sort. It changed none of 31 barriers by over 0.03 eV, and 2 more had a value in only one of the searches. Rearranged structures are only met by chance, and it met one over 0.1 eV below the usual search's lowest in 1 of those cases. In one its lowest site was 1.6 eV (20%) higher.", "In 15 random cases on flat metals, two more layers with a finer k-mesh and more vacuum changed barriers by a mean of 0.01 eV (2% of their mean size) and at most 0.03 eV, and adsorption energies by a mean of 0.04 eV (1% or less of their mean size) and at most 0.14 eV. In 1 case the larger cell gave no barrier. In one more the two cells' lowest sites were unlike structures, 2.8 eV apart.", "In 11 random cases on flat metals, a wider cell changed barriers by a mean of 0.01 eV (3% of their mean size) and at most 0.07 eV, and adsorption energies by a mean of 0.04 eV (1% of their mean size) and at most 0.11 eV. In one more the two cells' lowest sites were unlike structures, 1.1 eV apart."], "meanings": "An adsorption energy is from the clean slab and the free atom, and is negative where the atom binds. A barrier for hopping is the highest saddle on the lowest route that was found from the adatom's lowest site to a copy of it, less that site's energy. A structure counts as rearranged, and not as a site, if an atom of the slab has left its place, or if the adatom lies over 2 Å below where it would touch the slab from above (by covalent radii).", "doubts": ["Some of these results are doubtful; see the notes after them."], "energies_eV": {"barrier for hopping, in the easiest direction": {"PBEsol": 0.166, "r²SCAN+rVV10": 0.127, "RPBE": 0.132}, "adsorption energy": {"PBEsol": -4.08, "r²SCAN+rVV10": -3.775, "RPBE": -3.132}}, "agreement_between_methods": ["The barrier for hopping spans 0.039 eV among these 3 methods, or 28% of their mean size.", "The adsorption energy spans 0.948 eV among these 3 methods, or 26% of their mean size.", "They agree on the sign of each energy that more than one of them gives."], "rates_per_second": {"about": "At 25, 100, 250 and 400 °C, for crossing one copy of that saddle from the site that its barrier counts from, by transition-state theory with no tunnelling or recrossing. Every method takes PBEsol's prefactors, which treat the adatom alone, on a held slab, as a quantum harmonic oscillator. The prefactors haven't been checked against measurements, and an error of 0.1 eV in a barrier changes a rate 49-fold at 25 °C and 5.6-fold at 400 °C.", "hopping, in the easiest direction": {"prefactor": "2.4e12, 2.4e12, 2.4e12, 2.4e12 (from vibrations of 3.2, 3.2 and 5.5 THz at the site, and 4.2 and 5.8 THz across the saddle)", "note": "The barrier is under 3 kT from 250 °C in r²SCAN+rVV10 and RPBE, and from 400 °C in PBEsol. The motion is then no longer by separate hops, and the rate is only a scale.", "PBEsol": "3.7e9, 1.4e10, 6.0e10, 1.4e11", "r²SCAN+rVV10": "1.7e10, 4.6e10, 1.4e11, 2.7e11", "RPBE": "1.4e10, 3.9e10, 1.3e11, 2.4e11", "fastest_over_slowest": "4.6, 3.4, 2.4, 2"}}, "routes_in_PBEsol": {"barrier for hopping, in the easiest direction": "Routes of this height span the whole plane. On the corrected potential one of them has 2 moves, of 1.6 and 1.6 Å, and advances by (-1.4, 2.4) Å."}, "sites_and_saddles_in_PBEsol": {"lowest site": {"place": "an hcp hollow (above an atom of the second layer)", "nearest_neighbours_A": "3 Rh at 2.43", "height_over_the_clean_slab's_outermost_atom_A": 1.76, "most_displaced_atom_of_the_slab": "Rh, by 0.11 Å", "adatom's_Bader_charge_e": 0.61, "adatom's_Hirshfeld_moment_muB": 4.1, "cell's_moment_muB": 4.14, "change_in_the_work_function_eV": -0.51, "atoms_around_the_adatom_A": "Mn 0.00 0.00 0.00; Rh 1.47 0.85 -1.74; Rh 0.00 -1.70 -1.74; Rh -1.47 0.85 -1.74; Rh 2.75 -1.59 -1.75; Rh -2.75 -1.59 -1.75; Rh 0.00 3.18 -1.75; Rh 0.00 0.00 -3.85"}, "saddle of the hop": {"energy_over_the_lowest_site_eV": 0.166, "place": "a bridge", "nearest_neighbours_A": "2 Rh at 2.36, 1 Rh at 2.83", "height_over_the_clean_slab's_outermost_atom_A": 1.82, "most_displaced_atom_of_the_slab": "Rh, by 0.13 Å", "adatom's_Bader_charge_e": 0.61, "adatom's_Hirshfeld_moment_muB": 4.2, "cell's_moment_muB": 4.32, "change_in_the_work_function_eV": -0.56, "adatom's_rough_share_of_the_motion_along_the_path": 0.97, "atoms_around_the_adatom_A": "Mn 0.00 0.00 0.00; Rh 0.64 1.37 -1.82; Rh -0.87 -1.24 -1.82; Rh 1.91 -1.11 -1.77; Rh -2.17 1.25 -1.78; Rh 3.33 1.27 -1.81; Rh 0.57 -3.52 -1.81; Rh -0.81 0.47 -3.92; Rh -0.82 3.66 -1.82; Rh -3.58 -1.13 -1.82"}, "other site 1": {"energy_over_the_lowest_site_eV": 0.099, "place": "an fcc hollow (above no atom of the second layer)", "nearest_neighbours_A": "3 Rh at 2.45", "height_over_the_clean_slab's_outermost_atom_A": 1.84, "most_displaced_atom_of_the_slab": "Rh, by 0.07 Å", "adatom's_Bader_charge_e": 0.62, "adatom's_Hirshfeld_moment_muB": 4.2, "cell's_moment_muB": 4.35, "change_in_the_work_function_eV": -0.57, "atoms_around_the_adatom_A": "Mn 0.00 0.00 0.00; Rh -1.43 -0.83 -1.81; Rh 0.00 1.65 -1.81; Rh 1.43 -0.82 -1.81; Rh -2.75 1.59 -1.82; Rh 0.00 -3.18 -1.82; Rh 2.76 1.59 -1.82"}}, "clean_surface": {"work_function_eV": {"PBEsol": 5.21, "r²SCAN+rVV10": 5.06, "RPBE": 4.87}, "top_layer's_d_band_centre_from_the_Fermi_level_eV": {"PBEsol": {"Rh": -1.69}}, "largest_Hirshfeld_moment_of_an_atom_muB": {"PBEsol": 0.0, "r²SCAN+rVV10": 0.75, "RPBE": 0.0}}, "free_atom": {"moment_muB": {"PBEsol": 5.0, "r²SCAN+rVV10": 5.0, "RPBE": 5.0}}, "notes_on_the_results": {"doubts": ["The clean slab is magnetic in r²SCAN+rVV10 (up to 0.75 μB on an atom), but not in PBEsol and RPBE. That magnetism may be an error of the functional, which its values then carry."]}, "run_times": ["r²SCAN+rVV10 relaxation of a bulk metal in the DFT code (1 atoms): 9 s on 8 vCPUs (AMD EPYC).", "r²SCAN+rVV10 relaxation of a clean slab (64 atoms): 1,009 s on 16 vCPUs (AMD EPYC).", "PBEsol relaxation of a bulk metal in the DFT code (1 atoms): 8 s on 8 vCPUs (AMD EPYC).", "PBEsol relaxation of a clean slab, 2 runs (64 atoms): 43 to 320 s each on 16 vCPUs (AMD EPYC).", "search for sites and paths on the learned potential PET-OMat-S v1.0.0 (65 atoms): 88 s on 8 vCPUs (Intel Xeon).", "PBEsol single points that steer the search in the DFT code, 2 runs (65 atoms): 13 s each on one H100.", "search for sites and paths on the learned potential PET-OMat-S v1.0.0, corrected to the DFT points so far, 2 runs (65 atoms): 92 to 97 s each on 8 vCPUs (AMD EPYC, Intel Xeon).", "PBEsol points that settle a minimum, and its search for lower states, in the DFT code, 2 runs (65 atoms): 24 to 63 s each on one H100.", "PBEsol points that settle a saddle, and its search for lower states, in the DFT code (65 atoms): 25 s on one H100.", "PBEsol single point of a clean slab, with the search for lower states, in the DFT code (64 atoms): 459 s on 16 vCPUs (Intel Xeon).", "PBEsol states of a free atom in the DFT code (1 atoms): 10 s on 8 vCPUs (AMD EPYC).", "PBEsol single points for the adatom's vibrations in the DFT code, 2 runs (65 atoms): 23 s each on one H100.", "r²SCAN+rVV10 single point of a clean slab, with the search for lower states, in the DFT code (64 atoms): 27 s on one H100.", "r²SCAN+rVV10 states of a free atom in the DFT code (1 atoms): 39 s on 8 vCPUs (AMD EPYC).", "r²SCAN+rVV10 points that settle a minimum, and its search for lower states, in the DFT code, 2 runs (65 atoms): 39 s each on one H100.", "r²SCAN+rVV10 points that settle a saddle, and its search for lower states, in the DFT code (65 atoms): 46 s on one H100.", "RPBE relaxation of a bulk metal in the DFT code (1 atoms): 8 s on 8 vCPUs (AMD EPYC).", "RPBE relaxation of a clean slab, 2 runs (64 atoms): 197 to 664 s each on 16 vCPUs (AMD EPYC, Intel Xeon).", "RPBE single point of a clean slab, with the search for lower states, in the DFT code (64 atoms): 1,403 s on 16 vCPUs (Intel Xeon).", "RPBE states of a free atom in the DFT code (1 atoms): 13 s on 8 vCPUs (AMD EPYC).", "RPBE points that settle a minimum, and its search for lower states, in the DFT code, 2 runs (65 atoms): 26 to 38 s each on one H100.", "RPBE points that settle a saddle, and its search for lower states, in the DFT code (65 atoms): 59 s on one H100."]}